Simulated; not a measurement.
{"formula": "CeY2Cu2Al7", "space_group": "R-3m", "property": "magnetic ground state among collinear orders", "method": {"name": "r²SCAN", "program": "dft", "known_error": "On compounds of Ce, Yb and the actinides in our tests, it told rightly whether a magnet has a net moment or is an antiferromagnet in 29 of 41, and gave moments to 30 of 43 that have no magnetic order. Its competing phases and elements may have used any of our builds. Put on one zero, their energies agreed within 0.13 meV per atom in nine of ten, but about one magnetic run in fifty ended in another state."}, "notes": ["The moments are spins alone, and a site's is that within a sphere whose radius is about 0.4 of its atom's shortest bond.", "r²SCAN leaves the 4f electron of trivalent Ce at the Fermi level, which can make an insulator a metal. A partly filled 4f shell has several states in r²SCAN, and a calculation can end in one that is up to 0.1 eV per atom above the lowest.", "r²SCAN can give a metal moments that are too large, or that the real one lacks, and can choose the wrong order.", "The moment on Ce is the spin alone, without the orbital moment, which opposes the spin and is usually larger."], "caution": "Some of these results are doubtful; see the notes after them.", "values": {"magnetic_order": "antiferromagnetic", "kind_of_order_is_decided_in_this_method": false, "net_moment_μB_per_formula_unit": 0.0, "site_moments_μB": {"Ce": [0.97, -0.97]}, "list_of_orders": [{"order": "the ground state's order (spins opposed in none of the Ce–Ce pairs at 5.50 Å and all at 9.07 Å)", "energy_meV_per_magnetic_atom": -6.0}, {"order": "spins opposed in 2/3 of the Ce–Ce pairs at 5.50 Å and 1/3 at 9.07 Å", "energy_meV_per_magnetic_atom": -0.8}, {"order": "parallel spins", "energy_meV_per_magnetic_atom": 0}, {"order": "spins opposed in 2/3 of the Ce–Ce pairs at 5.50 Å and 2/3 at 9.07 Å", "energy_meV_per_magnetic_atom": 0.4}]}, "structure": {"cell": {"a": 5.513, "c": 25.504}, "sites": [["Ce", "3a", 0, 0, 0], ["Y", "6c", 0, 0, 0.1418], ["Cu", "6c", 0, 0, 0.3353], ["Al", "3b", 0, 0, 0.5], ["Al", "18h", 0.1637, 0.8363, 0.2545]], "relaxed_in": "r²SCAN", "starting_structure": "a calculated one from the Open Quantum Materials Database"}, "ground_state": {"method": "r²SCAN", "program": "dft", "energy_above_hull_meV_per_atom": 0}, "notes_on_the_results": {"notes": ["By their coarse meshes of k-points, the list's energies can be several meV off.", "The magnetic order is undecided, since the lowest states are too close to rank with confidence. One of them has a net moment of 1.2 μB per formula unit, and the values are for another. Spins are parallel out to 5.51 Å, and opposed in all of the Ce–Ce pairs at 9.08 Å and in none at 9.55 Å. The spins form alternating (001) layers, 8.5 Å apart.", "This is the lowest state found from five collinear starts. The list's distances and energies, per Ce, are from rougher runs with fewer k-points, on the structure relaxed from parallel spins. With the two compared states relaxed and with the full k-points, this state lies 2.8 meV per Ce below parallel spins. The list leaves out the state without moments, which lies at +210."]}}